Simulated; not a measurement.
{"formula": "LaAu9Ga3", "space_group": "C2/m", "property": "relaxed structure and formation energy", "method": {"name": "r²SCAN", "program": "dft", "known_error": "On alloys and other crystals with few anions or none in our tests, it missed measured formation enthalpies by 0.05 eV per atom and volumes by 1.5% on average. Its competing phases and elements may have used any of our builds. Put on one zero, their energies agreed within 0.13 meV per atom in nine of ten, but about one magnetic run in fifty ended in another state."}, "notes": ["A learned potential took the relaxation's first steps, and DFT finished it. No distortion of lower symmetry was looked for, except any that an order of spins or orbitals brings, so the crystal may be unstable against one.", "The values with spin–orbit coupling rest on a further run, with no atom moved. All the others leave it out.", "The hull is built from a list of measured and predicted phases of these elements, in the same method. Most of those were relaxed by a learned potential and then loosely by DFT, which in a few left the potential's cell as it was.", "In our tests the cohesive energies of 22 transition metals missed by 0.4 eV per atom on average, and a compound carries its elements' errors in proportion.", "The states at the Fermi level are averaged over about 0.1 eV.", "A label such as Au1 counts that element's sites, in the structure's order.", "The formation energy is relative to double hcp La, fcc Au and α-Ga.", "Our list of phases has no other structure of this formula, so none was compared."], "structure": {"cell": {"a": 5.395, "b": 13.559, "c": 6.864, "beta": 106.53}, "sites": [["La", "2a", 0, 0, 0], ["Au", "2c", 0, 0, 0.5], ["Au", "8j", 0.069, 0.3922, 0.2147], ["Au", "8j", 0.1207, 0.1794, 0.3333], ["Ga", "2d", 0, 0.5, 0.5], ["Ga", "4e", 0.25, 0.25, 0]], "relaxed_in": "r²SCAN", "before_relaxation": {"source": "a calculated one from the Alexandria database", "space_group": "C2/m", "cell": {"a": 5.499, "b": 13.691, "c": 6.91, "beta": 107.41}, "sites": [["La", "2a", 0, 0, 0], ["Au", "2c", 0, 0, 0.5], ["Au", "8j", 0.0766, 0.3924, 0.2148], ["Au", "8j", 0.1293, 0.1779, 0.3335], ["Ga", "2d", 0, 0.5, 0.5], ["Ga", "4e", 0.25, 0.25, 0]]}}, "values": {"formation_energy_eV_per_atom": -0.33, "energy_above_hull_meV_per_atom": 35, "cohesive_energy_eV_per_atom": 3.66, "band_gap_eV": 0.0, "states_at_fermi_level_per_eV_per_atom": 0.31, "unenhanced_sommerfeld_coefficient_mJ_per_K2_per_mol_of_atoms": 0.74, "density_g_per_cm3": 14.63, "volume_Å3_per_atom": 18.51, "magnetic_order": "none", "formation_energy_with_spin_orbit_eV_per_atom": -0.335, "band_gap_with_spin_orbit_eV": 0.0, "states_at_fermi_level_with_spin_orbit_per_eV_per_atom": 0.31, "dimensions_of_bonding": 3, "is_polar": false, "nearest_neighbours_Å": {"Au–Ga": 2.55, "Ga–Ga": 2.7, "La–Au": 3.28}, "neighbours": {"La": "14 Au at 3.28 to 3.43 Å and 6 Ga (4 at 3.65 and 2 at 3.71 Å)", "Au1": "2 Ga at 2.70 Å, 8 Au (4 at 2.84 and 4 at 2.96 Å) and 2 La at 3.43 Å [icosahedron]", "Au2": "3 Ga (1 at 2.55, 1 at 2.72 and 1 at 2.77 Å), 7 Au at 2.83 to 3.23 Å and 2 La at 3.34 and 3.42 Å [distorted icosahedron]", "Au3": "3 Ga (2 at 2.75 and 1 at 3.18 Å), 9 Au at 2.84 to 3.31 Å and 1 La at 3.28 Å", "Ga1": "10 Au (4 at 2.55, 2 at 2.70 and 4 at 3.18 Å) and 2 La at 3.71 Å", "Ga2": "2 Ga at 2.70 Å, 8 Au (2 at 2.72, 4 at 2.75 and 2 at 2.77 Å) and 2 La at 3.65 Å [icosahedron]"}, "lowest_mixture_of_other_formulas": [{"formula": "Au3Ga2", "space_group": "Pnma", "share_of_atoms": 0.577, "formation_energy_eV_per_atom": -0.187, "structure_is_from": "Alexandria"}, {"formula": "La14Au51", "space_group": "P-6", "share_of_atoms": 0.227, "formation_energy_eV_per_atom": -0.712, "structure_is_from": "the Materials Project"}, {"formula": "LaAu6", "space_group": "C2/c", "share_of_atoms": 0.196, "formation_energy_eV_per_atom": -0.484, "structure_is_by_analogy": true}], "energy_above_that_mixture_meV_per_atom": 35}, "notes_on_the_results": {"notes": ["No lower state came from starting with parallel spins."]}, "run_times": {"relaxation_and_ground_state": ["The learned potential PET-MAD, first guess at the structure, which DFT may not use (13 atoms): 21 s on 4 vCPUs (AMD EPYC).", "r²SCAN single point, 2 runs (13 atoms): 22 s (40 k-points, spin-polarised) and 22 s (160 k-points, light settings) on 4 vCPUs (AMD EPYC).", "r²SCAN single point, 3 runs (13 atoms): from 8 s (160 k-points, spin-polarised, light settings) to 19 s (420 k-points) on 16 vCPUs (AMD EPYC), summing to 39 s.", "r²SCAN relaxation (13 atoms, 192 k-points, 5 steps): 12 s on 16 vCPUs (AMD EPYC).", "r²SCAN single point with band energies (13 atoms, 240 k-points, bands at 296 k-points): 39 s on 16 vCPUs (Intel Xeon).", "r²SCAN single point with density of states (13 atoms, 81 k-points, 648-point k-mesh for the density of states): 36 s on 16 vCPUs (Intel Xeon).", "r²SCAN+SOC single point with density of states (13 atoms, 81 k-points, 648-point k-mesh for the density of states): 36 s on 16 vCPUs (AMD EPYC).", "Together these used 48 vCPU-minutes."]}}